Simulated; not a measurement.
{"material": "amorphous SiO₂/largely crystalline HfO₂ with an oxide layer of 50% Sn and 50% W, at 10.9×10¹⁴ cations/cm²", "family": "thinner and thicker dipole layers between amorphous silica and largely crystalline hafnia", "design": {"dopant": "W", "codopant": "Sn", "share": 50, "cations": 12}, "added_cations_1e14_per_cm2": {"Sn": 5.44, "W": 5.44}, "method": "Learned potentials made this structure. NEP89 quenched the two films, and PET-MAD relaxed them, and then, with every mass set to 25 u, melted the middle of the stack at 5000 K, held it at 3200 K for 4.5 ps, cooled it to 1400 K in 9 ps and then to 100 K, and relaxed it. r²SCAN at 500 eV (PAW, Γ point, dipole correction) then relaxed it for up to 12 steps, towards 0.12 eV/Å. Atoms tagged 0 stayed where the potentials put them, and those tagged 2 moved as one body. The undoped stacks' and crystalline oxides' values were calculated beforehand in the DFT code, with the same PAW files. A threshold shift is the vacuum step of a blank, which is the same stack with a layer of HfO₂, less this stack's. The blank's layer has as many cations as this one. What HSE06 adds to the blank is taken from a blank with eight. No cell was tested for whether bonds still join the silica to the hafnia.", "check_against_measurements": "At this dose the method failed its check. With La, Al and Y, mean shifts from the blank were 0.37 V off, where predicting no shift gives 0.29, though the three came out in the measured order. From the stack with no layer, which wasn't the check's zero, they were 0.20 V off. The measured values were interpolated or scaled from other doses, and the other elements and quantities are unchecked at this one. No measured shift was compared for Sn. No measured shift was compared for W.", "limits": "There is no silicon channel, gate metal or fixed charge, and the layer was put at the interface by hand. The potentials have no explicit long-range electrostatics. PET-MAD's energies favour large dipoles more than r²SCAN's do, so it probably exaggerates differences between layers. The slab's free faces can set its gap. The melt's height is fixed by an assumed volume for each oxide, which the added thickness mostly repeats.", "note": "This is one small glass. Its step scatters from glass to glass by 0.6 to 1.2 V, depending on the layer, so only the mean of many is a prediction. A state's shares are as the DFT code divides it among the atoms, and another division would give other shares.", "zero_of_the_shifts": "The blank only adds HfO₂ to HfO₂, which should shift nothing, yet its vacuum step lies 0.41 ± 0.05 V from that of the stack with no layer, for an unknown cause. So the zero of these shifts is unsure by about that much, and those from the blank were mostly more negative than the measured ones.", "threshold_shift_of_all_cells_V": {"mean": -0.424, "standard_error": 0.084, "cells": 115, "mean_from_the_stack_with_no_layer": -0.031}, "r2SCAN": {"vacuum_step_hafnia_less_silica_eV": -0.541, "slab_gap_eV": 2.91, "highest_filled_state_shares": {"O": 0.95, "Si": 0.0, "Hf": 0.05, "W": 0.0, "Sn": 0.0}, "lowest_empty_state_shares": {"O": 0.52, "Si": 0.01, "Hf": 0.02, "W": 0.19, "Sn": 0.26}, "threshold_shift_V": -1.397, "largest_force_left_eV_per_angstrom": 0.102, "dopants": {"Sn": {"effective_coordination_number": 4.8, "oxygen_bond_angstrom": 2.009, "share_of_its_oxygens_on_Si": 0.29, "share_of_its_oxygens_on_Hf": 0.21}, "W": {"effective_coordination_number": 4.43, "oxygen_bond_angstrom": 1.832, "share_of_its_oxygens_on_Si": 0.1, "share_of_its_oxygens_on_Hf": 0.48}}, "Si_O_Si_bridges": 42, "oxygens_on_one_Si": 12, "O_O_bonds": 0}, "structure_from_the_learned_potentials": {"cell_angstrom": [10.5, 10.5, 32.0], "elements": "O O Si O O O O Si O O O Si O O O Si O Si Si O O O O O O O Si O Si Si O O O Si O O Si O Si O Si O O O O Si O O Si O Si O O O O Si O O Si O O Si Si O O Si Si O Si Si O O O Hf O Hf O Hf Hf Hf Hf Hf O O O O O Hf O O O O O O O Hf O Hf O Hf O Hf O O Hf O Hf O Hf O O O Hf O O O O Hf O O O O O Hf O Hf Hf O O O Hf O Hf O O O O Hf O Hf O O O O O O O O W O O Sn O O O O O O Sn O O O O W Sn Sn O O W W O O Sn O O O O O W W O O O Sn O O", "tags": "011101100111100111110100110110010101000001100110000011000111101100001101111222121222221211121211222122211122121111222122121211211211111122222121111111111111111111111111111111111111111111", "positions_angstrom": [[8.967, 6.445, 8.39], [10.151, 2.53, 12.185], [1.07, 3.328, 11.976], [5.036, 6.872, 9.845], [9.405, 0.626, 8.276], [8.387, 4.858, 13.067], [0.985, 4.316, 14.653], [9.169, 3.607, 6.521], [5.308, 5.463, 5.562], [0.939, 3.923, 17.608], [8.038, 8.802, 12.978], [9.596, 8.584, 13.508], [0.914, 6.342, 15.866], [7.286, 8.563, 8.153], [1.901, 3.538, 7.803], [5.118, 0.505, 14.986], [8.962, 0.666, 10.695], [2.03, 4.318, 9.212], [9.892, 10.395, 9.641], [3.457, 9.668, 10.255], [4.008, 9.13, 7.642], [3.604, 4.737, 9.387], [6.119, 5.39, 7.995], [0.86, 5.498, 9.063], [1.856, 9.517, 17.161], [6.56, 5.335, 11.308], [3.455, 10.267, 8.638], [9.162, 4.969, 10.511], [2.876, 0.162, 16.686], [6.698, 5.622, 6.443], [3.082, 10.198, 5.48], [0.951, 10.42, 10.094], [2.336, 0.606, 7.814], [7.019, 10.059, 12.769], [7.866, 4.524, 6.096], [2.386, 7.557, 12.107], [9.377, 0.523, 6.649], [7.292, 7.122, 6.087], [1.704, 3.716, 6.2], [3.676, 7.601, 5.347], [1.979, 0.696, 6.219], [2.926, 10.264, 12.894], [5.39, 7.558, 12.332], [3.804, 6.419, 7.527], [4.608, 0.813, 9.161], [3.345, 1.368, 12.896], [6.102, 10.159, 11.352], [8.884, 2.026, 6.196], [8.414, 7.812, 9.064], [9.402, 3.874, 8.106], [4.685, 5.792, 8.718], [0.396, 0.261, 6.071], [1.563, 3.323, 10.416], [4.685, 7.344, 15.322], [2.661, 4.949, 5.637], [9.754, 5.168, 9.011], [0.123, 4.007, 5.838], [4.366, 1.654, 14.11], [8.743, 1.773, 11.834], [7.727, 2.958, 11.367], [7.537, 7.524, 10.438], [7.172, 8.71, 6.52], [7.949, 4.552, 11.5], [4.213, 1.527, 11.539], [8.358, 9.813, 6.15], [4.127, 9.036, 6.026], [3.829, 6.07, 5.944], [2.122, 2.226, 5.643], [6.134, 6.906, 11.047], [4.755, 0.283, 10.688], [5.762, 9.239, 5.854], [9.611, 8.798, 9.465], [3.871, 5.452, 20.375], [3.843, 7.966, 13.662], [8.342, 2.941, 15.216], [3.84, 9.432, 25.118], [0.339, 5.551, 26.598], [2.087, 1.596, 26.222], [3.364, 1.249, 19.94], [7.336, 4.188, 25.128], [5.522, 0.626, 22.412], [2.088, 6.848, 26.226], [9.078, 5.599, 24.647], [7.34, 7.996, 26.653], [9.076, 0.348, 24.635], [0.338, 7.994, 26.649], [10.27, 7.532, 17.892], [0.338, 4.185, 25.124], [7.47, 9.63, 23.071], [5.368, 1.123, 19.953], [5.668, 9.463, 21.283], [5.591, 8.318, 24.838], [8.651, 4.81, 18.533], [2.087, 5.598, 24.643], [8.87, 5.61, 15.969], [8.887, 0.618, 22.606], [7.336, 2.743, 26.651], [7.338, 9.434, 25.119], [9.084, 3.072, 24.835], [8.894, 5.638, 22.602], [9.087, 8.318, 24.834], [0.337, 9.433, 25.12], [7.332, 0.301, 26.593], [1.891, 7.312, 21.327], [6.106, 0.672, 18.121], [0.338, 9.736, 22.954], [9.084, 1.598, 26.221], [5.586, 3.072, 24.837], [1.922, 0.341, 22.476], [5.589, 5.6, 24.645], [7.21, 1.658, 22.389], [7.296, 4.45, 23.035], [2.384, 5.606, 22.52], [3.792, 1.569, 21.995], [3.839, 0.298, 26.592], [2.09, 3.069, 24.832], [0.338, 2.742, 26.644], [0.292, 3.103, 21.433], [5.585, 0.349, 24.633], [3.838, 7.993, 26.649], [9.158, 4.306, 21.074], [2.088, 8.319, 24.834], [0.062, 1.259, 18.071], [5.59, 6.847, 26.231], [8.717, 10.062, 20.917], [7.468, 8.38, 21.391], [5.586, 1.594, 26.222], [3.91, 10.045, 15.555], [3.95, 4.406, 22.983], [0.33, 0.301, 26.591], [5.629, 5.572, 22.378], [7.156, 2.498, 18.546], [3.888, 8.336, 21.319], [0.119, 1.823, 22.883], [3.695, 9.656, 23.017], [0.35, 4.718, 22.973], [7.335, 5.552, 26.609], [9.087, 6.849, 26.23], [3.835, 2.741, 26.651], [3.838, 4.185, 25.125], [2.085, 0.346, 24.639], [4.01, 6.89, 22.74], [3.838, 5.551, 26.6], [8.122, 0.045, 18.29], [0.262, 9.528, 19.504], [1.858, 4.257, 21.034], [5.97, 1.113, 16.181], [3.844, 3.839, 15.884], [9.598, 0.415, 19.212], [7.525, 7.956, 19.36], [1.037, 4.924, 12.34], [4.601, 5.614, 16.159], [1.896, 8.031, 14.507], [10.488, 9.542, 12.572], [1.428, 1.572, 20.728], [3.794, 0.631, 17.959], [2.079, 1.386, 15.968], [3.11, 5.932, 13.881], [10.289, 5.549, 17.445], [6.241, 4.828, 15.165], [9.385, 7.202, 21.287], [0.939, 5.794, 19.258], [9.654, 8.964, 15.097], [2.677, 4.834, 19.253], [0.693, 8.344, 16.156], [0.366, 7.62, 20.009], [6.563, 4.414, 20.492], [4.063, 8.015, 19.268], [7.963, 4.553, 14.843], [5.799, 7.658, 18.801], [7.282, 6.898, 22.753], [5.835, 6.234, 17.709], [1.988, 3.317, 16.049], [9.206, 2.07, 20.256], [2.736, 9.948, 20.716], [7.894, 0.93, 12.95], [5.864, 9.166, 17.809], [3.199, 5.667, 17.736], [7.921, 3.653, 19.677], [1.307, 6.048, 13.886], [5.764, 7.063, 20.793], [2.139, 2.441, 12.859], [3.157, 3.133, 18.972], [1.675, 9.306, 11.586], [10.203, 7.03, 13.408], [5.875, 9.986, 13.945]]}, "structure_after_r2SCAN": {"cell_angstrom": [10.5, 10.5, 32.0], "elements": "O O Si O O O O Si O O O Si O O O Si O Si Si O O O O O O O Si O Si Si O O O Si O O Si O Si O Si O O O O Si O O Si O Si O O O O Si O O Si O O Si Si O O Si Si O Si Si O O O Hf O Hf O Hf Hf Hf Hf Hf O O O O O Hf O O O O O O O Hf O Hf O Hf O Hf O O Hf O Hf O Hf O O O Hf O O O O Hf O O O O O Hf O Hf Hf O O O Hf O Hf O O O O Hf O Hf O O O O O O O O W O O Sn O O O O O O Sn O O O O W Sn Sn O O W W O O Sn O O O O O W W O O O Sn O O", "tags": "011101100111100111110100110110010101000001100110000011000111101100001101111222121222221211121211222122211122121111222122121211211211111122222121111111111111111111111111111111111111111111", "positions_angstrom": [[8.967, 6.445, 8.39], [10.11, 2.518, 12.132], [1.022, 3.333, 11.954], [5.039, 6.891, 9.823], [9.405, 0.626, 8.276], [8.327, 4.76, 13.053], [0.906, 4.342, 14.648], [9.169, 3.607, 6.521], [5.308, 5.463, 5.562], [0.874, 4.044, 17.597], [7.994, 8.842, 12.967], [9.552, 8.617, 13.478], [0.911, 6.407, 15.836], [7.286, 8.563, 8.153], [1.901, 3.538, 7.803], [5.083, 0.581, 14.968], [8.903, 0.624, 10.678], [2.028, 4.321, 9.21], [9.875, 10.39, 9.635], [3.431, 9.685, 10.251], [4.008, 9.13, 7.642], [3.601, 4.742, 9.389], [6.119, 5.39, 7.995], [0.86, 5.498, 9.063], [1.823, 9.6, 17.1], [6.552, 5.334, 11.27], [3.455, 10.267, 8.638], [9.155, 4.964, 10.508], [2.835, 0.26, 16.649], [6.698, 5.622, 6.443], [3.082, 10.198, 5.48], [0.928, 10.455, 10.091], [2.336, 0.606, 7.814], [6.985, 10.105, 12.776], [7.866, 4.524, 6.096], [2.348, 7.577, 12.012], [9.377, 0.523, 6.649], [7.292, 7.122, 6.087], [1.704, 3.716, 6.2], [3.676, 7.601, 5.347], [1.979, 0.696, 6.219], [2.883, 10.304, 12.873], [5.384, 7.562, 12.302], [3.804, 6.419, 7.527], [4.608, 0.813, 9.161], [3.299, 1.407, 12.877], [6.054, 10.189, 11.372], [8.884, 2.026, 6.196], [8.414, 7.812, 9.064], [9.402, 3.874, 8.106], [4.685, 5.792, 8.718], [0.396, 0.261, 6.071], [1.547, 3.33, 10.406], [4.604, 7.358, 15.235], [2.661, 4.949, 5.637], [9.754, 5.168, 9.011], [0.123, 4.007, 5.838], [4.329, 1.71, 14.072], [8.702, 1.769, 11.78], [7.695, 2.94, 11.262], [7.54, 7.535, 10.437], [7.172, 8.71, 6.52], [7.924, 4.526, 11.468], [4.16, 1.562, 11.515], [8.358, 9.813, 6.15], [4.127, 9.036, 6.026], [3.829, 6.07, 5.944], [2.122, 2.226, 5.643], [6.134, 6.91, 11.024], [4.717, 0.309, 10.693], [5.762, 9.239, 5.854], [9.625, 8.788, 9.449], [3.854, 5.623, 20.306], [3.789, 7.946, 13.573], [8.293, 2.945, 15.302], [3.763, 9.672, 25.036], [0.261, 5.79, 26.516], [2.01, 1.835, 26.139], [3.291, 1.449, 19.879], [7.258, 4.428, 25.046], [5.46, 0.841, 22.318], [2.011, 7.087, 26.144], [9.001, 5.838, 24.564], [7.263, 8.235, 26.571], [8.999, 0.587, 24.553], [0.261, 8.233, 26.567], [10.194, 7.672, 17.794], [0.26, 4.424, 25.041], [7.383, 9.872, 22.979], [5.297, 1.322, 19.907], [5.607, 9.675, 21.186], [5.514, 8.557, 24.755], [8.596, 5.0, 18.47], [2.01, 5.837, 24.561], [8.883, 5.629, 15.881], [8.818, 0.832, 22.521], [7.258, 2.982, 26.568], [7.26, 9.674, 25.036], [9.007, 3.311, 24.752], [8.815, 5.849, 22.529], [9.01, 8.557, 24.752], [0.26, 9.672, 25.038], [7.255, 0.54, 26.51], [1.824, 7.506, 21.231], [6.05, 0.853, 18.081], [0.269, 9.947, 22.869], [9.006, 1.837, 26.138], [5.509, 3.311, 24.755], [1.847, 0.554, 22.4], [5.512, 5.839, 24.562], [7.151, 1.878, 22.256], [7.213, 4.678, 22.948], [2.302, 5.82, 22.458], [3.705, 1.778, 21.923], [3.762, 0.538, 26.509], [2.012, 3.308, 24.749], [0.261, 2.981, 26.562], [0.217, 3.306, 21.344], [5.508, 0.588, 24.551], [3.761, 8.232, 26.566], [9.059, 4.483, 21.017], [2.011, 8.558, 24.752], [-0.013, 1.392, 17.924], [5.512, 7.086, 26.149], [8.682, 10.254, 20.839], [7.403, 8.593, 21.322], [5.508, 1.833, 26.139], [3.884, 10.132, 15.551], [3.87, 4.631, 22.893], [0.252, 0.54, 26.509], [5.551, 5.793, 22.303], [7.073, 2.698, 18.49], [3.829, 8.553, 21.245], [0.046, 2.05, 22.802], [3.631, 9.877, 22.929], [0.274, 4.933, 22.881], [7.257, 5.791, 26.526], [9.009, 7.088, 26.148], [3.757, 2.98, 26.568], [3.761, 4.424, 25.043], [2.008, 0.585, 24.556], [3.925, 7.105, 22.654], [3.76, 5.79, 26.518], [8.046, 0.237, 18.249], [0.207, 9.695, 19.396], [1.795, 4.459, 20.955], [5.924, 1.249, 16.137], [3.785, 3.911, 15.892], [9.55, 0.601, 19.122], [7.456, 8.134, 19.292], [0.956, 4.928, 12.324], [4.565, 5.676, 16.17], [1.837, 8.074, 14.418], [10.44, 9.55, 12.516], [1.339, 1.76, 20.632], [3.718, 0.789, 17.916], [2.031, 1.466, 15.904], [3.025, 5.945, 13.803], [10.249, 5.68, 17.411], [6.21, 4.866, 15.207], [9.319, 7.386, 21.192], [0.892, 5.979, 19.186], [9.635, 9.031, 15.05], [2.636, 5.02, 19.211], [0.682, 8.42, 16.089], [0.301, 7.805, 19.926], [6.48, 4.635, 20.408], [4.004, 8.169, 19.195], [7.921, 4.537, 14.848], [5.74, 7.831, 18.73], [7.22, 7.124, 22.68], [5.802, 6.379, 17.658], [1.926, 3.388, 16.068], [9.164, 2.272, 20.133], [2.672, 10.149, 20.634], [7.862, 0.976, 12.933], [5.795, 9.351, 17.752], [3.13, 5.834, 17.663], [7.838, 3.856, 19.617], [1.229, 6.059, 13.86], [5.702, 7.282, 20.728], [2.087, 2.468, 12.847], [3.126, 3.325, 18.904], [1.642, 9.334, 11.572], [10.127, 7.047, 13.392], [5.862, 10.051, 13.959]]}, "run_times": ["melt and quench of 2 cells with the learned potential PET-MAD, 64 runs (186 atoms): 2,515 to 9,291 s each on 4 vCPUs (AMD EPYC, Intel Xeon).", "r²SCAN relaxation, 127 runs (186 atoms): 167 to 864 s each on 16 vCPUs (AMD EPYC, Intel Xeon).", "HSE06 single point, 4 runs (186 atoms): 613 to 890 s each on 16 vCPUs (AMD EPYC)."]}